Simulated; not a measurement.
{"formula": "NaLiSr2H6", "space_group": "Fm-3m", "property": "band gap", "method": {"name": "HSE06, without phonons or spin–orbit coupling, but for the values that name the coupling", "program": "dft", "known_error": "In our tests on 150 semiconductors to which it gave 1 to 4 eV, HSE06 missed the measured gap by 0.3 eV on average, and was up to about 1 eV too narrow in ionic ones."}, "structure": {"cell": {"a": 7.88}, "sites": [["Na", "4a", 0, 0, 0], ["Li", "4b", 0.5, 0.5, 0.5], ["Sr", "8c", 0.25, 0.25, 0.25], ["H", "24e", 0.2624, 0, 0]], "relaxed_in": "r²SCAN", "starting_structure": "a calculated one from the Open Quantum Materials Database"}, "values": {"band_gap_eV": 2.69, "gap_type": "direct", "valence_top_at": "X", "conduction_bottom_at": "X", "least_direct_gap_eV": 2.69, "band_gap_with_spin_orbit_eV": 2.69}, "ground_state": {"method": "r²SCAN", "program": "dft", "energy_above_hull_meV_per_atom": 75, "band_gap_eV": 2.33, "magnetic_order": "none"}, "notes_on_the_results": {"notes": ["Spin–orbit coupling doesn't change the gap in r²SCAN on this structure, and so is taken not to change HSE06's."]}, "run_times": {"this_property": ["HSE06 single point (10 atoms, 4×4×4 k-mesh): 5 s on 16 vCPUs (Intel Xeon).", "r²SCAN+SOC single point with band energies (10 atoms, 4×4×4 k-mesh, with a search for the band edges over many further k-points): 6 s on 16 vCPUs (Intel Xeon).", "Together these used 2.9 vCPU-minutes.", "Of these, the runs added for a study of the band edges with spin–orbit coupling (methods run: r²SCAN+SOC) used 96 vCPU-seconds.", "A calculation may also rest on runs that weren't added for it."]}}